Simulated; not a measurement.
{"formula": "Ba4As2O", "space_group": "I4/mmm", "property": "surface energy and band edges", "of": {"face": "(1 0 1)", "terminations": ["BaO, with Ba at 0.86 Å beneath it as cut", "Ba, with As at 0.93 Å beneath it as cut"]}, "method": {"name": "r²SCAN+rVV10 on a slab, with HSE06 for the band edges that are marked so", "program": "dft", "known_error": "In our tests on ten faces, ionisation energies were on average 0.4 eV off in HSE06 and 0.8 in r²SCAN, and up to 1.1 and 1.7 too low (MgO), and seven faces' affinities 0.3 and 0.4 eV off on average, and up to 0.9 and 1.2; the surface energy is untested."}, "notes": ["The cut breaks 13.0 Ba–As (3.47 to 3.69 Å) and 4.3 Ba–O (2.57 to 3.02 Å) bonds per nm², for the two new faces together.", "The slab's two sides differ, so its energy and stress are their means, and any pair of numbers is in the order of the terminations.", "The slab is bare and stoichiometric. A learned potential (PET-OMat) chose its cut and starting positions, from which r²SCAN+rVV10 relaxed it, with its middle held. A reconstruction may have been missed."], "caution": "The crystal's structure or ground state is in some doubt; see the notes after the results.", "values": {"mean_surface_energy_J_per_m2": 0.56, "ionisation_energy_eV": [2.13, 2.31], "electron_affinity_eV": [1.2, 1.38], "ionisation_energy_hse06_eV": [2.22, 2.41], "electron_affinity_hse06_eV": [0.99, 1.18], "mean_tensile_surface_stress_averaged_over_directions_N_per_m": 0.5, "outer_atoms_move_out_from_slab_middle_A": [{"Ba": -0.04, "O": -0.17}, {"Ba": -0.64}]}, "structure": {"cell": {"a": 5.135, "c": 17.232}, "sites": [["Ba", "4c", 0, 0.5, 0], ["Ba", "4e", 0, 0, 0.1751], ["As", "4e", 0, 0, 0.3641], ["O", "2a", 0, 0, 0]], "relaxed_in": "r²SCAN+rVV10", "starting_structure": "a calculated one from the Materials Project", "slab": {"atoms": 35, "thickness_A": 24.6, "surface_cell": {"a": 5.14, "b": 9.35, "gamma": 105.9}}}, "ground_state": {"method": "r²SCAN+rVV10", "program": "dft", "energy_above_hull_meV_per_atom": 0, "magnetic_order": "none"}, "notes_on_the_results": {"notes": ["Another cut of this face gives 0.58 J/m².", "The remaining notes are on the crystal's structure and ground state.", "At its size, the gap in r²SCAN+rVV10 is typically 20 to 40% too narrow, by our tests, and can be under half the real one."]}, "run_times": {"this_property": ["The learned potential PET-OMat, first guess at the structure, which DFT may not use (7 atoms): 11 s on 4 vCPUs (AMD EPYC).", "The learned potential PET-OMat, screening and relaxations of candidate slabs, 4 runs (at most 128 atoms): from 27 s (1 face) to 4.2 min (14 faces) on 16 vCPUs, summing to 6.2 min.", "r²SCAN+rVV10 relaxation in a fixed cell, 7 runs (cell with vacuum): from 11 s (14 atoms, 25 k-points, 5 steps) to 2.8 min (70 atoms, 10 k-points, 10 steps) on 16 vCPUs (AMD EPYC), summing to 7.9 min.", "r²SCAN+rVV10 single point, 6 runs: from 14 s (7 atoms, 144 k-points) to 40 s (21 atoms, 8 k-points, cell with vacuum) on 4 vCPUs (AMD EPYC), summing to 2.0 min.", "r²SCAN+rVV10 single point, 9 runs: from 9 s (21 atoms, 36 k-points, cell with vacuum) to 1.9 min (70 atoms, 12 k-points, cell with vacuum) on 16 vCPUs (AMD EPYC), summing to 5.8 min.", "r²SCAN+rVV10 single point with band energies, 3 runs (cell with vacuum): from 21 s (21 atoms, 36 k-points, bands at 17 k-points) to 2.7 min (70 atoms, 12 k-points, bands at 18 k-points) on 16 vCPUs (AMD EPYC), summing to 4.5 min.", "r²SCAN+rVV10 single point with band energies, 2 runs (7 atoms, bands at 1 k-point): 6 s (64 k-points) and 10 s (147 k-points) on 4 vCPUs (AMD EPYC).", "HSE06 single point with band energies (7 atoms, 64 k-points, bands at 1 k-point): 21 s on 16 vCPUs (AMD EPYC).", "HSE06 single point, 3 runs (cell with vacuum): from 2.4 min (14 atoms, 16 k-points) to 2.1 h (42 atoms, 4 k-points) on 16 vCPUs (AMD EPYC), summing to 2.3 h.", "Together these used 44 vCPU-hours.", "These runs were for 4 cuts of its faces together."]}}